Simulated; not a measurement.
{"formula": "Sr4Th3ZrN8", "space_group": "R-3m", "property": "effective masses", "method": {"name": "r²SCAN without spin–orbit coupling or phonons, as the bare bands' conductivity masses, averaged over each edge's carriers at 300 K", "program": "The DFT code and BoltzTraP2 26.3.1", "known_error": "We have no test on the bands of thorium, whose masses depend strongly on the functional."}, "notes": ["A carrier's mass is the harmonic mean over directions.", "The distance to the next band is the least at one k-point, among the states within 0.1 eV of the edge.", "The calculated cell is nearly 4 copies of a smaller one. That folds the bands, so the next band can be the same one, brought from another wavevector.", "In reality an actinide's 5f bands are much changed by spin–orbit coupling and by correlation, which are left out, so the figures for any edge that is made of them are only a rough guide.", "The remaining notes are on the crystal's structure and ground state.", "With spin–orbit coupling a gap in r²SCAN is usually too narrow, so it needn't be nearer the real one than the gap without."], "values": {"electron_mass_mₑ": 0.45, "electron_masses_by_direction_mₑ": {"in the ab plane": 0.45, "along c": 0.46}, "electron_density_of_states_mass_mₑ": 0.76, "effective_density_of_conduction_states_at_300_K_per_cm3": 1.7e+19, "distance_to_the_next_conduction_band_eV": 0.0, "hole_mass_mₑ": 0.7, "hole_masses_by_direction_mₑ": {"in the ab plane": 0.58, "along c": 1.2}, "hole_density_of_states_mass_mₑ": 1.3, "effective_density_of_valence_states_at_300_K_per_cm3": 3.6e+19, "distance_to_the_next_valence_band_eV": 0.0}, "structure": {"cell": {"a": 7.282, "c": 18.12}, "sites": [["Sr", "3a", 0, 0, 0], ["Sr", "9e", 0.5, 0, 0], ["Th", "9d", 0.5, 0, 0.5], ["Zr", "3b", 0, 0, 0.5], ["N", "6c", 0, 0, 0.2371], ["N", "18h", 0.1591, 0.8409, 0.5688]], "relaxed_in": "r²SCAN", "starting_structure": "a calculated one from the Alexandria database"}, "ground_state": {"method": "r²SCAN", "program": "dft", "energy_above_hull_meV_per_atom": 38, "magnetic_order": "none"}, "notes_on_the_results": {"notes": ["Two bands meet at the conduction bottom, to within 5 meV.", "Two bands meet at the valence top, to within 5 meV.", "The remaining notes are on the crystal's structure and ground state.", "At its size, the gap in r²SCAN is typically 20 to 40% too narrow, by our tests, and can be under half the real one."]}, "run_times": {"this_property": ["r²SCAN single point with band energies (16 atoms, 108 k-points, bands at 32 k-points): 21 s on 4 vCPUs (Intel Xeon).", "r²SCAN single point with band energies, 5 runs (16 atoms, 108 k-points): from 13 s (bands at 320 k-points) to 24 s (bands at 171 k-points) on 16 vCPUs, summing to 82 s.", "BoltzTraP2, band interpolation and Boltzmann transport (16 atoms, 9 bands, 414 irreducible k-points): 12 s on 4 vCPUs (Intel Xeon).", "Together these used 24 vCPU-minutes."]}}